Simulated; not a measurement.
{"formula": "CaLa2Bi9", "space_group": "P4/mmm", "property": "Bader charges", "method": {"name": "r²SCAN+rVV10, with Bader's analysis of the density", "program": "our DFT code", "known_error": "In our tests on over 100 crystals, our DFT code's and VASP's mean charges of an element differed by 0.01 e in the median, and by about 0.3 e at most, in perchlorates, where our DFT code's match a calculation with all the electrons."}, "notes": ["Sites are numbered by element in the order of the structure's list, and are given only where an element's atoms differ by 0.05 e or more.", "A Bader charge is not an oxidation state: in a salt it's usually smaller, and in an alloy it also counts how the atoms share the space.", "Our own script averages the atoms' charges, and gives any maximum of the density on a bond between two like atoms of a non-metal or metalloid to those atoms.", "Electrons between the atoms, as in an electride, count as an atom's unless the density has a maximum there.", "The values leave out spin–orbit coupling."], "caution": "The crystal's structure or ground state is in some doubt; see the notes after the results.", "structure": {"cell": {"a": 4.94, "c": 15.048}, "sites": [["Ca", "1a", 0, 0, 0], ["La", "2g", 0, 0, 0.3354], ["Bi", "1c", 0.5, 0.5, 0], ["Bi", "2e", 0, 0.5, 0.5], ["Bi", "2h", 0.5, 0.5, 0.3323], ["Bi", "4i", 0, 0.5, 0.1638]], "relaxed_in": "r²SCAN+rVV10", "starting_structure": "a calculated one from the Alexandria database"}, "values": {"mean_charges_e": {"Ca": 1.38, "La": 1.44, "Bi": -0.47}, "charges_of_unlike_sites_e": {"Bi1": -0.43, "Bi2": -0.48, "Bi3": -0.52, "Bi4": -0.46}, "mean_basin_volumes_Å3": {"Ca": 15.4, "La": 24.0, "Bi": 33.7}}, "ground_state": {"method": "r²SCAN+rVV10", "program": "our DFT code", "energy_above_hull_meV_per_atom": 35, "magnetic_order": "none"}, "notes_on_the_results": {"notes": ["The remaining notes are on the crystal's structure and ground state.", "Spin–orbit coupling takes the ground state's density of states at the Fermi level from 0.53 to 0.69 per eV per atom. So large a change may come from a sharp peak, and is then unreliable."]}, "run_times": {"this_property": ["Our DFT code, r²SCAN+rVV10 single point with Bader charges (12 atoms, 256 k-points): 16 s on 16 vCPUs (AMD EPYC)."]}}